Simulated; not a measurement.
{"subject": "a clean grain boundary", "material": "Rh (fcc)", "boundary": "Σ33 (441)[1-10] symmetric tilt boundary", "method": "Plane-wave PAW DFT in our DFT code, at 0 K, without vibrations or spin–orbit coupling. The cell is a periodic bicrystal of 74 atoms, with two equivalent boundaries about 12 Å apart. r²SCAN relaxed its atoms (to 0.01 eV/Å, from a shaken start in place of the program's test for saddles) and its third vector, with the other two held at r²SCAN's bulk lattice. The boundary's energy is the bicrystal's excess over the perfect crystal, on the same k-points in the plane. The work of separation is the energy to part one boundary into two faces in the same repeat, so it has no plastic work and no larger reconstruction. The faces are as the cut leaves them, and may keep part of the boundary. r²SCAN relaxed the faces on a coarser mesh, and their energy is on the bicrystal's. The values in PBEsol and RPBE are single points on r²SCAN's structures, scaled evenly to each method's own bulk volume. The bicrystal's mesh has 88 k-points, a Gaussian smearing of 0.15 eV is extrapolated to none, and the smooth cutoff's middle is 450 eV in r²SCAN, 450 eV in PBEsol and 450 eV in RPBE. The search for lower electronic states was on for these energies.", "search": "Potentials only proposed the structures. 5,279 trials, many with annealing, varied the grains' slide and the boundary's number of atoms, in repeats of up to 2 coincidence cells. Most ran on the learned potential NEP89, and the learned potential PET-MAD ranked the best. The first two searches, which were independent, ended on the same energy. r²SCAN relaxed 4 candidates, and this is the lowest that ended soundly, or the simplest within 0.003 J/m² plus 0.7% of it. The cut is the weakest that the potential found among 68 flat and wavy ones, with the two weakest compared in r²SCAN.", "lab_check": "This sort missed its lab check, of clean boundaries in metals. The median of three of our higher-energy boundaries stood for a polycrystal. The energies were measured hot, and ours are at 0 K. Works of separation are unchecked.", "our_tests": "These are of samples from all our crystals. Of 62 boundaries searched again, about three times as long and from other seeds, 4 fell by 3 to 5% in energy and no other by over 1%. In 30, grains 1.7 times as thick changed the energy by 1.3% on average (at most 6.5%), and the excess volume by 0.03 Å (10% of its mean). Relaxing 13 again, with no symmetry and the program's own tolerances and test for saddles, left 12 within 0.5%, while one grain of the other transformed. On six, VASP's r²SCAN was within 3% of our DFT code's in the work of separation, and in the energy within 4%, or 0.003 J/m² for a twin of 0.02.", "doubts": ["Some of these results are doubtful; see the notes after them."], "geometry": {"relation": "The upper grain is the lower one turned by 180° about the boundary's normal.", "disorientation_deg": 20.1, "lower_grain's_directions": {"x": "[1-10]", "y": "[11-8]"}, "r²SCAN_lattice_constants_A": [3.801, 3.801, 3.801], "in_series": ["symmetric tilt about [1-10], at 159.9° (the tilt angle, which is 0° on (001))"]}, "boundary_energy_J_m2": {"r²SCAN": 1.396, "PBEsol": 1.522, "RPBE": 1.246}, "r²SCAN_form": {"about": "A bond joins atoms within 3.24 Å. An atom is disturbed if its nearest shells, of twelve or more atoms, lie, as a root mean square, over a tenth of the shortest bond from their places in either grain. A hole's radius is the distance from its middle to the nearest nucleus. Counts are for one boundary.", "excess_volume_A3_per_A2": 0.23, "repeat_in_coincidence_cells": 1, "repeat's_area_A2": 41.5, "the_boundary's_plane_is": "no mirror or glide plane", "disturbed_atoms_per_nm2": 48.2, "net_bonds_missing_per_nm2": 14.5, "bonds_cut_in_separation_per_nm2": 50.6, "shortest_distances_A": {"bicrystal": {"Rh–Rh": 2.4}, "bulk": {"Rh–Rh": 2.69}}, "roomiest_hole's_radius_A": {"bicrystal": 2.16, "bulk": 1.9}}, "r²SCAN_sites": {"about": "The 12 most disturbed of the boundary's unlike sites, and then the bulk's.", "columns": ["element", "height_over_the_boundary_A", "in_each_repeat", "bonds", "shortest_bond_A", "mean_bond_A", "voronoi_volume_A3", "bader_charge_e"], "rows": [["Rh", 0.57, 1, 11, 2.63, 2.71, 15.0, 0.01], ["Rh", -1.71, 1, 10, 2.48, 2.64, 14.4, 0.02], ["Rh", -1.0, 1, 10, 2.48, 2.62, 14.1, 0.0], ["Rh", 1.64, 1, 11, 2.4, 2.76, 15.2, 0.02], ["Rh", -0.51, 1, 12, 2.63, 2.69, 13.7, 0.04], ["Rh", 0.5, 1, 12, 2.61, 2.67, 13.5, -0.02], ["Rh", 1.07, 1, 12, 2.61, 2.73, 14.3, 0.01], ["Rh", 2.68, 1, 12, 2.68, 2.73, 14.3, 0.0], ["Rh", 3.7, 1, 10, 2.4, 2.62, 13.7, -0.02], ["Rh", -1.72, 1, 12, 2.63, 2.69, 13.7, -0.01], ["Rh", -3.84, 1, 11, 2.52, 2.63, 13.4, -0.03], ["Rh", 2.76, 1, 11, 2.59, 2.64, 13.7, -0.02], ["Rh", "bulk", null, 12, 2.69, 2.69, 13.7, 0.0]]}, "r²SCAN_other_forms": [{"repeat_in_coincidence_cells": 1, "boundary_energy_J_m2": 1.42, "excess_volume_A3_per_A2": 0.3}, {"repeat_in_coincidence_cells": 1, "boundary_energy_J_m2": 1.427, "excess_volume_A3_per_A2": 0.23}], "r²SCAN_structure": {"about": "The relaxed bicrystal, in Cartesian Å. One boundary lies at z = 12.47, and the other at about 0.", "cell": [[2.687, 0.0, 0.0], [0.0, 15.438, 0.0], [0.0, 0.0, 24.932]], "atoms": ["Rh 0.67 0.13 0.49", "Rh 0.67 9.27 0.50", "Rh 2.02 4.65 0.57", "Rh 0.67 11.88 1.07", "Rh 2.02 7.35 1.64", "Rh 2.02 2.11 1.74", "Rh 2.02 13.88 2.10", "Rh 2.02 10.03 2.68", "Rh 0.67 4.11 2.76", "Rh 0.67 0.44 3.27", "Rh 2.02 6.11 3.70", "Rh 0.67 12.15 3.71", "Rh 0.67 8.35 4.31", "Rh 2.02 2.47 4.39", "Rh 2.02 14.19 4.81", "Rh 2.02 10.48 5.33", "Rh 0.67 4.55 5.38", "Rh 0.67 0.82 5.95", "Rh 2.02 6.71 6.16", "Rh 0.67 12.53 6.41", "Rh 0.67 8.87 6.98", "Rh 2.02 2.91 7.03", "Rh 2.02 14.59 7.51", "Rh 2.02 10.93 8.04", "Rh 0.67 5.02 8.04", "Rh 0.67 1.20 8.61", "Rh 2.02 7.24 8.63", "Rh 0.67 12.98 9.12", "Rh 2.02 3.26 9.60", "Rh 0.67 9.27 9.66", "Rh 2.02 15.08 10.27", "Rh 2.02 11.27 10.74", "Rh 0.67 6.79 10.75", "Rh 0.67 4.41 11.46", "Rh 0.67 1.74 11.55", "Rh 0.67 13.31 11.72", "Rh 2.02 8.78 11.95", "Rh 2.02 15.31 12.96", "Rh 2.02 6.17 12.96", "Rh 0.67 10.79 13.03", "Rh 2.02 3.55 13.53", "Rh 0.67 8.09 14.11", "Rh 0.67 13.33 14.21", "Rh 0.67 1.56 14.57", "Rh 0.67 5.41 15.15", "Rh 2.02 11.33 15.22", "Rh 2.02 15.00 15.73", "Rh 0.67 9.33 16.17", "Rh 2.02 3.29 16.17", "Rh 2.02 7.09 16.78", "Rh 0.67 12.97 16.85", "Rh 0.67 1.25 17.28", "Rh 0.67 4.96 17.80", "Rh 2.02 10.89 17.85", "Rh 2.02 14.62 18.42", "Rh 0.67 8.73 18.63", "Rh 2.02 2.91 18.88", "Rh 2.02 6.57 19.45", "Rh 0.67 12.53 19.49", "Rh 0.67 0.85 19.98", "Rh 0.67 4.51 20.50", "Rh 2.02 10.42 20.50", "Rh 2.02 14.24 21.08", "Rh 0.67 8.20 21.09", "Rh 2.02 2.46 21.59", "Rh 0.67 12.18 22.07", "Rh 2.02 6.17 22.13", "Rh 0.67 0.35 22.73", "Rh 0.67 4.17 23.21", "Rh 2.02 8.64 23.22", "Rh 2.02 11.02 23.93", "Rh 2.02 13.70 24.02", "Rh 2.02 2.13 24.19", "Rh 0.67 6.66 24.42"]}, "notes_on_the_results": {"doubts": ["Few or none of the search's random starts led straight to this form, so a lower one may well exist.", "The grains are distorted even in their middles (an atom's neighbours lie up to 0.19 Å from their places), so the two boundaries interact. ", "Its other forms may differ from it only in their grains' thickness.", "In r²SCAN the cleaved cell is spin-polarised."]}, "run_times": ["search for the boundary's low forms, on the learned potential NEP89 (in LAMMPS) and the learned potential PET-MAD, 4 runs: 741 to 1,025 s each on 16 vCPUs (AMD EPYC, Intel Xeon).", "r²SCAN relaxation of the bulk, in our DFT code (1 atoms): 15 s on 16 vCPUs (AMD EPYC).", "r²SCAN relaxation of one form of the boundary, with single points of it and of the perfect crystal, in our DFT code, 4 runs (72 to 82 atoms): 303 to 430 s each on 16 vCPUs (AMD EPYC).", "r²SCAN single points of the bicrystal and the perfect crystal, in our DFT code, 3 runs (72 to 82 atoms): 1,043 to 3,249 s each on 16 vCPUs (AMD EPYC).", "search for the weakest cut, on the learned potential PET-MAD (74 atoms): 112 s on 16 vCPUs (AMD EPYC).", "r²SCAN relaxation and single point of the cleaved cell, in our DFT code, 2 runs (74 atoms): 10,296 to 10,619 s each on 16 vCPUs (AMD EPYC).", "PBEsol relaxation of the bulk, in our DFT code (1 atoms): 12 s on 16 vCPUs (AMD EPYC).", "PBEsol single points of the bicrystal and the perfect crystal, in our DFT code (74 atoms): 1,554 s on 16 vCPUs (Intel Xeon).", "PBEsol single point of the cleaved cell, in our DFT code (74 atoms): 530 s on 16 vCPUs (AMD EPYC).", "RPBE relaxation of the bulk, in our DFT code (1 atoms): 13 s on 16 vCPUs (AMD EPYC).", "RPBE single points of the bicrystal and the perfect crystal, in our DFT code (74 atoms): 950 s on 16 vCPUs (Intel Xeon).", "RPBE single point of the cleaved cell, in our DFT code (74 atoms): 784 s on 16 vCPUs (Intel Xeon)."]}